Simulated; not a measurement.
{"reaction": "BMe2(NEtMe) → BHMe2 + MeN=CHMe", "what": "β-Hydride elimination from NEtMe in (ethylmethylamino)dimethylborane, in the gas", "ligands": {"Me": "methyl", "NEtMe": "ethylmethylamido"}, "about": "Each species is calculated as one uncharged molecule in vacuum, in its lowest form found, whatever its form in a real solid, liquid or vapour. Molecules are chosen to fill series, and some have never been made.", "series": ["β-Hydride elimination from NEtMe in MMe2(NEtMe), in the gas", "β-Hydride elimination from X in BMe2X, in the gas", "β-Hydride elimination from NEtMe in B(NEtMe)Z2, in the gas"], "method": {"program": "Our DFT code, in Gaussian basis sets, with all electrons and scalar relativity (X2C).", "structures": "Shapes, conformers and spins were searched with the learned potential OrbMol-v2. The lowest few of each spin were then relaxed in PBE0-D3(BJ), which also gave the harmonic vibrations. That used x2c-TZVPPall on C and H, and the energies' basis on other atoms.", "energies": "Single points on those structures, each with a search for lower electronic states, in x2c-TZVPPall (quadruple zeta from K on) with added diffuse functions, and with no counterpoise correction. Open shells are unrestricted, and so is a singlet where that lowers it. Each species has the spin that is lowest in ωB97M-V, which is the main method. ωB97M(2) is a double hybrid.", "CCSD(T)": "On restricted Hartree–Fock orbitals, in x2c-TZVPPall, plus MP2's change on going to x2c-QZVPPall with added diffuse functions. Hf to Hg instead have cc-pwCVTZ-PP and cc-pwCVQZ-PP, with core potentials. The valence is correlated, with any shells just under it, and the rest is frozen. It isn't extrapolated to a complete basis.", "ωB97M-V in PySCF": "A repeat in a second code, PySCF, on the same structures, in def2-TZVPPD, which has core potentials beyond Kr and otherwise no relativity.", "thermal_terms": "An ideal gas at 1 bar, of rigid rotors with PBE0-D3(BJ)'s unscaled harmonic vibrations. The entropy of modes under about 100 cm⁻¹ is damped by Grimme's formula. Only one conformer counts, so entropies and free energies of floppy molecules are rough. All the methods share these terms, and the spin–orbit shift.", "charges_and_bond_orders": "Intrinsic charges and spin populations come from our DFT code's own form of intrinsic atomic orbitals, and bond orders are Wiberg–Mayer indices in similar orbitals.", "spin_orbit_coupling": "Only degenerate radicals' first-order lowering is counted, from their PBE0 orbitals, or for a free atom from our DFT code's built-in PBE atom."}, "check_against_measurements": "This kind of step is unchecked, as the check had no such case. On 16 measured enthalpies of reductive elimination (of H2, CH4, SiH4 or a halogen, mostly from groups 13 and 14), ωB97M-V is off by a mean of 11 kJ/mol (3.7%), and passes the marks that were set beforehand.", "check_of_the_search": "Of 139 random reactions that were searched again, with 2.5 times the effort and other random starts, 0 of 263 species and 2 of 32 saddles came out over 4 kJ/mol lower. The largest fall in a barrier was 41 kJ/mol (13%). The reaction enthalpies moved by a mean of 0.1 kJ/mol (0.04%). That leaves out 1 whose repeat hadn't ended.", "products_less_reactants": {"enthalpy_at_298_K_kJ_per_mol": {"ωB97M-V": 207.9, "PBE0-D3(BJ)": 215.2, "r²SCAN-D4": 205.6, "ωB97M(2)": 210.2, "CCSD(T)": 208.6, "ωB97M-V in PySCF": 208.2}, "agreement": "The 6 values agree on its sign. They span 10 kJ/mol, or 5% of ωB97M-V's.", "its_parts_kJ_per_mol": {"ωB97M-V electronic energy": 228.3, "spin–orbit shift": 0.0, "PBE0-D3(BJ) zero-point energy": -23.8, "heating to 298 K": 3.4}, "PBE0-D3(BJ)_entropy_at_298_K_J_per_mol_K": 179, "ωB97M-V_Gibbs_energy_at_1_bar_kJ_per_mol": {"298 K": 155, "500 K": 117, "700 K": 80}, "D3(BJ)_dispersion's_part_of_PBE0's_value_kJ_per_mol": 14.7}, "barrier": {"path": "One step, in the reactant's spin, in which a hydrogen moves from the ligand's β carbon to the centre, through a four-membered ring. No other mechanism was searched, and one may be faster.", "search": "It's the lowest found in 16 tries with the learned potential OrbMol-v2, refined in PBE0-D3(BJ). It was followed downhill to both sides in PBE0-D3(BJ) too.", "check_against_measurements": "This reaction counts as unchecked, as the check had too few cases like it. A check on 9 measured activation energies (of β-hydride elimination from alkyls of B, Al and Ga, and of the decay of SiH4, Si2H6 and GeH4) missed its marks, as only 5 gave a saddle in PBE0. With ωB97M-V added for such saddles, 9 of the same cases give one, and ωB97M-V is off by a mean of 10 kJ/mol (6.3%), and most on Si2H6, whose saddle lies under its products. Its changes between like molecules are 83% off, and too few are clear for a verdict.", "from_the_separate_reactants_to_the_saddle_without_tunnelling": {"enthalpy_at_298_K_kJ_per_mol": {"ωB97M-V": 228.9, "PBE0-D3(BJ)": 223.8, "r²SCAN-D4": 215.2, "ωB97M(2)": 231.7, "CCSD(T)": 231.9, "ωB97M-V in PySCF": 228.7}, "agreement": "The 6 values agree on its sign. They span 17 kJ/mol, or 7% of ωB97M-V's.", "its_parts_kJ_per_mol": {"ωB97M-V electronic energy": 242.7, "spin–orbit shift": 0.0, "PBE0-D3(BJ) zero-point energy": -12.2, "heating to 298 K": -1.6}, "PBE0-D3(BJ)_entropy_at_298_K_J_per_mol_K": -14, "ωB97M-V_Gibbs_energy_at_1_bar_kJ_per_mol": {"298 K": 233, "500 K": 234, "700 K": 235}, "D3(BJ)_dispersion's_part_of_PBE0's_value_kJ_per_mol": -1.6}, "saddle_in_PBE0-D3(BJ)": {"imaginary_wavenumber_cm⁻¹": 264, "breaking": [{"bond": "C–H", "length_Å": 1.914, "order": 0.1}, {"bond": "B–N", "length_Å": 1.712, "order": 0.6}], "forming": [{"bond": "B–H", "length_Å": 1.265, "order": 0.76}], "moving_hydrogen's_intrinsic_charge_e": 0.0, "centre's_intrinsic_charge_e": 0.08, "atoms_Å": "B 0.000 0.000 0.000; C -0.374 -1.053 -1.152; H -1.398 -0.910 -1.513; H 0.293 -0.871 -1.999; H -0.257 -2.104 -0.880; C -0.052 1.557 -0.333; H -1.044 1.839 -0.699; H 0.162 2.201 0.526; H 0.671 1.819 -1.111; C 0.615 -1.438 2.816; C 0.075 -0.318 2.000; N -1.042 -0.317 1.321; C -1.868 -1.506 1.317; H 0.075 -1.461 3.768; H 1.671 -1.286 3.030; H 0.476 -2.403 2.333; H 0.535 0.656 2.146; H 1.142 -0.356 0.411; H -2.396 -1.574 2.272; H -2.610 -1.413 0.528; H -1.320 -2.440 1.161"}}, "rates": {"method": "Transition-state theory for this one path, with no tunnelling or recrossing. It's capped where the step or its reverse would outrun the collisions of hard spheres 5 Å across. It's the forward rate alone, in the high-pressure limit, so a small molecule at a reactor's pressure can be far slower, and a surface far faster. The rates aren't checked against measurements, and an error of 10 kJ/mol changes one 8-fold at 300 °C. The methods share their entropies, whose error can be tenfold too, and isn't in the spread.", "200 °C": {"log10_of_the_rate_per_s": {"ωB97M-V": -12.9, "PBE0-D3(BJ)": -12.3, "r²SCAN-D4": -11.3, "ωB97M(2)": -13.2, "CCSD(T)": -13.2}, "spread_across_methods_in_powers_of_ten": 1.8, "in_ωB97M-V": {"set_by": "the saddle", "ΔH_kJ_per_mol": 228, "log10_of_the_prefactor_of_exp(−ΔH/RT)_per_s": 12.4}}, "300 °C": {"log10_of_the_rate_per_s": {"ωB97M-V": -8.3, "PBE0-D3(BJ)": -7.8, "r²SCAN-D4": -7.1, "ωB97M(2)": -8.6, "CCSD(T)": -8.6}, "spread_across_methods_in_powers_of_ten": 1.5, "in_ωB97M-V": {"set_by": "the saddle", "ΔH_kJ_per_mol": 228, "log10_of_the_prefactor_of_exp(−ΔH/RT)_per_s": 12.5}}, "400 °C": {"log10_of_the_rate_per_s": {"ωB97M-V": -5.1, "PBE0-D3(BJ)": -4.7, "r²SCAN-D4": -4.0, "ωB97M(2)": -5.3, "CCSD(T)": -5.3}, "spread_across_methods_in_powers_of_ten": 1.3, "in_ωB97M-V": {"set_by": "the saddle", "ΔH_kJ_per_mol": 228, "log10_of_the_prefactor_of_exp(−ΔH/RT)_per_s": 12.6}}}, "species": [{"species": "BMe2(NEtMe)", "name": "(ethylmethylamino)dimethylborane", "formula": "C5H14BN", "spin": "singlet", "starts_relaxed": {"by the learned potential": 32, "by DFT, until clearly higher": 1}, "in_PBE0-D3(BJ)": {"bonds_to_the_centre": [{"ligand": "Me", "count": 2, "distances_Å": {"B–C": 1.586}, "bond_order": 0.99, "relaxed_force_constant_N_per_m": 351, "ligand's_intrinsic_charge_e": -0.16}, {"ligand": "NEtMe", "count": 1, "distances_Å": {"B–N": 1.405}, "bond_order": 1.34, "relaxed_force_constant_N_per_m": 613, "ligand's_intrinsic_charge_e": -0.01}], "angles_degrees": {"C–B–C": [118], "C–B–N": [120, 122]}, "centre's_charge_e": {"intrinsic": 0.32, "Bader": 2.05}, "dipole_moment_D": 1.27, "highest_filled_level_eV": -6.87, "orbital_gap_eV": 6.67, "zero_point_energy_kJ_per_mol": 498.1, "entropy_at_298_K_J_per_mol_K": 405, "strongest_harmonic_infrared_bands_[cm⁻¹,km/mol]": [[1340, 107], [1440, 65], [1544, 151], [3033, 68], [3132, 89]], "atoms_Å": "B 0.000 0.000 0.000; C -1.022 -0.270 -1.182; H -2.048 -0.354 -0.806; H -1.019 0.541 -1.912; H -0.815 -1.199 -1.723; C 0.686 1.421 0.073; H -0.074 2.199 -0.048; H 1.251 1.651 0.977; H 1.362 1.544 -0.781; C 0.539 -0.398 3.340; C 1.204 -0.843 2.048; N 0.272 -1.002 0.946; C -0.379 -2.292 0.950; H 0.080 0.584 3.212; H 1.269 -0.333 4.150; H -0.241 -1.095 3.649; H 1.973 -0.125 1.765; H 1.717 -1.798 2.206; H -0.890 -2.477 1.900; H -1.120 -2.352 0.158; H 0.348 -3.100 0.805"}}, {"species": "BHMe2", "name": "dimethylborane", "formula": "C2H7B", "spin": "singlet", "starts_relaxed": {"by the learned potential": 16, "by DFT, until clearly higher": 1}, "in_PBE0-D3(BJ)": {"bonds_to_the_centre": [{"ligand": "H", "count": 1, "distances_Å": {"B–H": 1.204}, "bond_order": 0.96, "relaxed_force_constant_N_per_m": 354, "ligand's_intrinsic_charge_e": 0.0}, {"ligand": "Me", "count": 2, "distances_Å": {"B–C": 1.557}, "bond_order": 1.06, "relaxed_force_constant_N_per_m": 380, "ligand's_intrinsic_charge_e": -0.13}], "angles_degrees": {"C–B–C": [123], "C–B–H": [118]}, "centre's_charge_e": {"intrinsic": 0.25, "Bader": 1.98}, "dipole_moment_D": 0.44, "highest_filled_level_eV": -8.64, "orbital_gap_eV": 8.03, "zero_point_energy_kJ_per_mol": 221.5, "entropy_at_298_K_J_per_mol_K": 289, "strongest_harmonic_infrared_bands_[cm⁻¹,km/mol]": [[982, 35], [1219, 42], [1331, 179], [2558, 161], [3132, 37]], "atoms_Å": "B 0.000 0.000 0.000; H 0.677 -0.490 -0.867; C 0.039 -0.641 1.418; H 0.971 -0.278 1.878; H 0.131 -1.729 1.409; H -0.776 -0.343 2.082; C -0.872 1.241 -0.353; H -1.757 0.836 -0.868; H -1.240 1.805 0.506; H -0.407 1.918 -1.073"}}, {"species": "MeN=CHMe", "name": "N-methylethanimine", "formula": "C3H7N", "smiles": "CC=NC", "spin": "singlet"}], "run_times": ["search over shapes, conformers and spins, with the learned potential OrbMol-v2, 3 runs (10 to 21 atoms): 22 to 96 s each on 4 vCPUs (AMD EPYC).", "PBE0-D3(BJ) relaxations and vibrations, in our DFT code (21 atoms): 39 s on 8 vCPUs (AMD EPYC).", "single points in four functionals, with PBE0's charges and bond orders, in our DFT code, 2 runs (21 atoms): 53 to 60 s each on 8 vCPUs (AMD EPYC).", "PBE0-D3(BJ) relaxations and vibrations, in our DFT code, 2 runs (10 to 11 atoms): 12 to 15 s each on 4 vCPUs (AMD EPYC).", "single points in four functionals, with PBE0's charges and bond orders, in our DFT code, 2 runs (10 to 11 atoms): 27 to 34 s each on 4 vCPUs (AMD EPYC).", "CCSD(T) in a triple-zeta basis, and MP2 in a quadruple-zeta one, in our DFT code, 2 runs (21 atoms): 222 to 243 s each on 16 vCPUs (AMD EPYC).", "CCSD(T) in a triple-zeta basis, and MP2 in a quadruple-zeta one, in our DFT code, 2 runs (10 to 11 atoms): 8 to 12 s each on 8 vCPUs (AMD EPYC).", "search for the saddle point, with the learned potential OrbMol-v2 (21 atoms): 321 s on 4 vCPUs (AMD EPYC).", "PBE0-D3(BJ) saddle search and vibrations, in our DFT code (21 atoms): 145 s on 8 vCPUs (AMD EPYC)."]}